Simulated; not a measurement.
{"formula": "Cr2C", "space_group": "Pnma", "property": "relaxed structure and formation energy", "method": {"name": "r²SCAN", "program": "dft", "known_error": "On magnetic metals in our tests, it missed measured formation enthalpies by 0.08 eV per atom and volumes by 2% on average. Its competing phases and elements may have used any of our builds. Put on one zero, their energies agreed within 0.13 meV per atom in nine of ten, but about one magnetic run in fifty ended in another state."}, "notes": ["A learned potential took the relaxation's first steps, and DFT finished it. No distortion of lower symmetry was looked for, except any that an order of spins or orbitals brings, so the crystal may be unstable against one.", "The hull is built from a list of measured and predicted phases of these elements, in the same method. Most of those were relaxed by a learned potential and then loosely by DFT, which in a few left the potential's cell as it was.", "In our tests the cohesive energies of 22 transition metals missed by 0.4 eV per atom on average, and a compound carries its elements' errors in proportion.", "The states at the Fermi level are averaged over about 0.1 eV.", "A label such as Cr1 counts that element's sites, in the structure's order.", "r²SCAN puts the magnetic metals Cr, Fe and Co too low in energy beside many of their compounds, so one that has been made can seem unstable, most of all where that element is among its competing phases. In our tests, the formation energies of CoSb, Co₂P, Zr₂Co, HfCo₂, FeGe, FeSi and Cr₃Si lay about 0.1 to 0.2 eV per atom above measured ones, but those of Pt's alloys with Cr or Fe (CrPt₃, FePt, FePt₃ and Fe₃Pt) lay about as far below.", "r²SCAN can give a metal moments that are too large, or that the real one lacks, and can choose the wrong order."], "caution": "Some of these results are doubtful; see the notes after them.", "structure": {"cell": {"a": 9.694, "b": 2.847, "c": 4.354}, "sites": [["Cr", "4c", 0.0478, 0.25, 0.2493], ["Cr", "4c", 0.2001, 0.25, 0.7725], ["C", "4c", 0.372, 0.25, 0.011]], "relaxed_in": "r²SCAN", "before_relaxation": {"source": "a calculated one from the Open Quantum Materials Database", "space_group": "Pnma", "cell": {"a": 9.673, "b": 2.831, "c": 4.284}, "sites": [["Cr", "4c", 0.0462, 0.25, 0.2463], ["Cr", "4c", 0.2008, 0.25, 0.7677], ["C", "4c", 0.3733, 0.25, 0.0061]]}}, "values": {"formation_energy_eV_per_atom": 0.048, "energy_above_hull_meV_per_atom": 51, "cohesive_energy_eV_per_atom": 4.82, "band_gap_eV": 0.0, "states_at_fermi_level_per_eV_per_atom": 0.68, "unenhanced_sommerfeld_coefficient_mJ_per_K2_per_mol_of_atoms": 1.61, "density_g_per_cm3": 6.41, "volume_Å3_per_atom": 10.01, "magnetic_order": "antiferromagnetic", "kind_of_order_is_decided_in_this_method": true, "net_moment_μB_per_formula_unit": 0.0, "dimensions_of_bonding": 3, "is_polar": false, "nearest_neighbours_Å": {"Cr–C": 1.95}, "neighbours": {"Cr1": "3 C (2 at 1.98 and 1 at 2.00 Å) and 12 Cr at 2.55 to 2.85 Å", "Cr2": "3 C (2 at 1.95 and 1 at 1.96 Å) and 12 Cr at 2.55 to 2.85 Å", "C": "6 Cr at 1.95 to 2.00 Å [CCr₆ octahedron, angles 87 to 94°]"}, "lowest_mixture_of_other_formulas": [{"formula": "Cr3C2", "space_group": "Pnma", "share_of_atoms": 0.833, "formation_energy_eV_per_atom": -0.004, "structure_is_from": "the Materials Project"}, {"formula": "Cr", "share_of_atoms": 0.167}], "energy_above_that_mixture_meV_per_atom": 51}, "notes_on_the_results": {"notes": ["Through its 3 C, Cr1 shares edges with 3 Cr, and corners with 9 Cr (Cr–C–Cr 90 to 180°). Through its 3 C, Cr2 shares an edge with 1 Cr, and corners with 13 Cr (Cr–C–Cr 90 to 180°).", "The formation energy is relative to antiferromagnetic bcc Cr and graphite.", "Another structure of this formula, one built by analogy with a form of V₂C, in space group Pbcn, lies 46 meV per atom below the crystal. That structure has a formation energy of 0.002 eV per atom and 10.6 Å³ per atom, and is listed with 12 atoms in its primitive cell. On its own mesh of k-points, that structure's gap is zero in r²SCAN.", "In its magnetic order, a distortion strains the crystal by up to 0.8%, which is averaged out in the structure that is given."]}, "run_times": {"relaxation_and_ground_state": ["The learned potential PET-OMat, first guess at the structure, which DFT may not use (12 atoms): 16 s on 4 vCPUs (AMD EPYC).", "r²SCAN single point, 5 runs (12 atoms, spin-polarised): from 55 s to 3.3 min (both of those: 80 k-points) on 4 vCPUs (AMD EPYC), summing to 11 min.", "r²SCAN single point (12 atoms, 336 k-points, spin-polarised, light settings): 2.4 min on 16 vCPUs (AMD EPYC).", "r²SCAN relaxation, 7 runs: from 9 s (12 atoms, 324 k-points, 6 steps) to 64 s (24 atoms, 168 k-points, spin-polarised, 8 steps) on 16 vCPUs, summing to 4.7 min.", "r²SCAN single point, 15 runs (12 atoms): from 11 s (360 k-points, light settings) to 78 s (360 k-points, spin-polarised, light settings) on 4 vCPUs (AMD EPYC), summing to 9.9 min.", "r²SCAN single point, 56 runs: from 7 s (12 atoms, 336 k-points, spin-polarised, light settings) to 48 s (12 atoms, 360 k-points, spin-polarised, light settings) on 16 vCPUs (AMD EPYC), summing to 21 min.", "r²SCAN single point with band energies (24 atoms, 378 k-points, bands at 282 k-points, spin-polarised): 69 s on 16 vCPUs (AMD EPYC).", "Together these used 9.1 vCPU-hours."]}}